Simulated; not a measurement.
{"material": "amorphous SiO₂/largely crystalline HfO₂ with an oxide layer of 75% Ba and 25% Gd", "family": "dipole layers between amorphous silica and largely crystalline hafnia", "design": {"dopant": "Gd", "codopant": "Ba", "share": 75}, "added_cations_1e14_per_cm2": {"Ba": 5.44, "Gd": 1.81}, "method": "Learned potentials made this structure. NEP89 quenched the two films, and PET-MAD relaxed them, and then, with every mass set to 25 u, melted the middle of the stack at 5000 K, held it at 3200 K for 4.5 ps, cooled it to 1400 K in 9 ps and then to 100 K, and relaxed it. r²SCAN in VASP at 420 eV (PAW, Γ point, dipole correction) then relaxed it for up to 12 steps, towards 0.12 eV/Å. Atoms tagged 0 stayed where the potentials put them, and those tagged 2 moved as one body. A threshold shift is the vacuum step of a blank, which is the same stack with a layer of HfO₂, less this stack's. The learned potential is poor for open 4f shells, so it melted Y in place of Gd, and only the DFT relaxation tells the two apart. There Gd is trivalent, with its 4f electrons held in the core, so their levels are left out of the gap. Our DFT code has no PAW file of Eu, Gd or Yb with 4f in the core, so VASP calculated these cells. The undoped ones are our DFT code's.", "check_against_measurements": "This method missed its check: for six elements, differences between mean shifts were 0.32 V off, where 0.25 was allowed and predicting no change gives 0.44. That supports a large change's direction, and not its size. The other quantities are unchecked. No measured shift was compared for Ba. Measured with Gd alone, in other stacks: about −0.35 V from a cap of unknown dose, though +0.11 V without the gate's silicon overlayer (Caraveo-Frescas et al., Applied Physics Letters, 2012).", "limits": "There is no silicon channel, gate metal or fixed charge, and the layer was put at the interface by hand. The potentials have no explicit long-range electrostatics. PET-MAD's energies favour large dipoles more than r²SCAN's do, so it probably exaggerates differences between layers. The slab's free faces can set its gap. The melt's height is fixed by an assumed volume for each oxide, which the added thickness mostly repeats.", "note": "This is one small glass. Its step scatters from glass to glass by 0.6 to 1.2 V, depending on the layer, so only the mean of many is a prediction. A state's shares are of its weight inside VASP's PAW spheres, and another division would give other shares.", "zero_of_the_shifts": "The blank only adds HfO₂ to HfO₂, which should shift nothing, yet its vacuum step lies 0.26 ± 0.05 V from that of the stack with no layer, for an unknown cause. So the zero of these shifts is unsure by about that much, and those from the blank were mostly more negative than the measured ones.", "threshold_shift_of_all_cells_V": {"mean": -1.005, "standard_error": 0.079, "cells": 126, "mean_from_the_stack_with_no_layer": -0.74}, "r2SCAN": {"vacuum_step_hafnia_less_silica_eV": 0.223, "slab_gap_eV": 3.78, "highest_filled_state_shares": {"O": 0.95, "Si": 0.0, "Hf": 0.05, "Gd": 0.0, "Ba": 0.0}, "lowest_empty_state_shares": {"O": 0.56, "Si": 0.22, "Hf": 0.05, "Gd": 0.08, "Ba": 0.09}, "threshold_shift_V": -2.222, "largest_force_left_eV_per_angstrom": 0.274, "dopants": {"Ba": {"effective_coordination_number": 4.95, "oxygen_bond_angstrom": 2.652, "share_of_its_oxygens_on_Si": 0.21, "share_of_its_oxygens_on_Hf": 0.79}, "Gd": {"effective_coordination_number": 4.34, "oxygen_bond_angstrom": 2.229, "share_of_its_oxygens_on_Si": 0.22, "share_of_its_oxygens_on_Hf": 0.78}}, "Si_O_Si_bridges": 46, "oxygens_on_one_Si": 4, "O_O_bonds": 0}, "HSE06_on_that_structure": {"slab_gap_eV": 4.751}, "structure_from_the_learned_potentials": {"cell_angstrom": [10.5, 10.5, 30.0], "elements": "O O O O Si O O Si O O O Si O O Si O O Si O O O O O O O O O O Si O Si O Si O O Si O Si O O O O Si O Si O O Si O O Si Si Si O O Si O O O O O Si Si O Si Si O Si Si Si O O O O O O O O O O O Hf Hf O Hf Hf O O O O O O O O O O O O O Hf O Hf O Hf O O O Hf O O O O Hf O O O O O Hf O Hf O Hf Hf Hf Hf Hf Hf Hf Hf O O O Hf Hf O O Hf O O O Hf O Hf O Gd Ba O O Ba O Ba Ba O O O Ba O O Ba Gd", "tags": "10111101010011110011001101001001100010001001010101010111000000010100100111211111222121211122212122222212121112221111221211211111212212222222111211111111111111111", "positions_angstrom": [[1.193, 1.934, 10.114], [8.316, 8.392, 5.639], [4.73, 3.748, 11.906], [1.145, 0.289, 12.256], [1.199, 1.871, 11.729], [8.641, 4.414, 12.698], [6.318, 6.711, 5.46], [4.161, 2.21, 11.928], [1.421, 1.264, 5.714], [6.771, 0.334, 10.328], [6.534, 1.057, 6.139], [5.37, 5.598, 6.152], [4.777, 9.169, 10.524], [4.455, 4.953, 9.605], [9.055, 7.534, 11.033], [10.478, 2.716, 12.333], [9.181, 1.003, 5.78], [1.27, 0.757, 9.011], [7.64, 10.244, 12.868], [9.442, 0.221, 10.886], [0.269, 9.429, 5.915], [5.67, 9.144, 5.947], [8.256, 7.052, 12.353], [3.29, 7.316, 9.523], [2.613, 5.385, 7.755], [6.719, 5.236, 11.212], [7.86, 4.992, 8.316], [8.038, 2.604, 7.497], [5.12, 5.1, 11.058], [3.978, 0.631, 5.915], [2.709, 4.539, 6.371], [9.422, 6.232, 10.181], [3.836, 7.9, 10.975], [3.137, 3.019, 6.668], [5.168, 0.045, 8.212], [8.206, 8.943, 8.539], [1.19, 9.857, 9.837], [0.126, 0.5, 6.298], [1.202, 4.577, 5.779], [2.591, 0.856, 8.084], [4.634, 1.348, 13.2], [9.595, 8.329, 7.961], [6.825, 8.054, 6.222], [4.518, 6.516, 11.652], [2.78, 1.459, 6.583], [4.367, 1.33, 10.55], [8.992, 4.563, 5.977], [7.496, 5.602, 12.629], [10.44, 6.802, 5.986], [7.955, 2.108, 11.742], [10.389, 5.257, 6.459], [0.279, 9.839, 11.184], [3.793, 6.082, 8.596], [10.372, 8.338, 11.593], [9.345, 3.674, 10.14], [7.914, 0.454, 11.487], [3.939, 5.173, 5.483], [8.042, 10.459, 7.974], [7.034, 8.044, 7.85], [0.086, 0.824, 7.91], [4.993, 6.322, 7.553], [9.786, 8.22, 6.345], [7.77, 4.099, 6.967], [8.185, 8.562, 10.117], [9.235, 4.966, 9.186], [5.243, 0.089, 9.857], [6.305, 4.276, 6.308], [5.329, 0.082, 6.589], [9.091, 3.255, 11.667], [7.97, 1.132, 6.862], [10.423, 5.112, 8.094], [2.918, 8.402, 12.188], [0.95, 5.195, 15.665], [9.558, 3.637, 20.838], [5.682, 7.074, 24.486], [2.633, 5.746, 18.256], [5.003, 5.054, 18.824], [1.123, 1.508, 18.082], [8.783, 9.534, 18.209], [1.788, 6.646, 20.581], [8.445, 1.822, 22.723], [1.725, 8.819, 24.112], [4.311, 0.07, 23.012], [6.759, 0.606, 19.684], [9.558, 3.572, 23.012], [0.276, 5.328, 20.304], [5.723, 5.317, 22.53], [1.763, 3.902, 20.158], [4.101, 4.436, 15.681], [7.216, 8.245, 19.966], [8.124, 7.068, 24.538], [2.872, 0.07, 24.536], [3.196, 5.32, 22.724], [4.57, 0.015, 20.92], [0.431, 7.072, 24.484], [5.563, 7.252, 16.77], [5.682, 3.57, 24.487], [0.474, 8.818, 22.527], [2.873, 3.57, 24.54], [1.724, 5.32, 24.112], [8.124, 0.069, 24.536], [6.977, 8.819, 24.113], [8.706, 2.03, 18.46], [1.725, 1.818, 24.112], [9.5, 6.922, 20.844], [0.473, 5.32, 22.526], [9.32, 0.124, 20.877], [2.307, 8.653, 20.301], [4.308, 7.157, 20.8], [3.195, 1.821, 22.723], [8.447, 8.819, 22.723], [8.444, 5.321, 22.722], [4.239, 8.835, 16.618], [0.097, 8.074, 16.24], [10.321, 5.507, 18.355], [2.971, 7.214, 16.195], [8.123, 3.571, 24.539], [5.723, 1.812, 22.53], [5.559, 9.251, 19.685], [0.472, 1.811, 22.528], [3.436, 5.348, 20.128], [6.88, 3.088, 20.4], [6.975, 1.818, 24.114], [9.182, 8.814, 20.011], [1.933, 1.826, 19.836], [4.326, 5.749, 17.088], [8.472, 1.964, 20.37], [1.064, 6.55, 17.02], [4.31, 3.571, 23.016], [5.268, 1.929, 20.434], [2.873, 7.07, 24.537], [5.723, 8.818, 22.529], [5.034, 9.122, 14.764], [9.561, 0.071, 23.011], [6.976, 5.32, 24.114], [3.195, 8.82, 22.722], [0.432, 3.572, 24.482], [4.31, 7.072, 23.013], [5.683, 0.071, 24.485], [0.432, 0.07, 24.484], [4.292, 3.644, 20.984], [7.484, 0.636, 17.577], [2.802, 10.162, 15.786], [9.561, 7.071, 23.01], [2.569, 2.514, 12.248], [3.451, 9.977, 13.703], [2.816, 5.69, 13.943], [3.751, 1.872, 19.096], [5.78, 9.797, 17.693], [7.407, 8.123, 14.882], [3.629, 8.822, 18.77], [7.037, 5.649, 20.299], [7.085, 1.916, 14.307], [6.685, 5.75, 13.954], [0.641, 8.668, 19.112], [8.887, 0.621, 16.09], [3.792, 2.073, 16.595], [6.283, 1.836, 16.602], [1.88, 0.055, 20.646], [10.164, 3.291, 16.856], [0.142, 9.971, 17.164]]}, "structure_after_r2SCAN": {"cell_angstrom": [10.5, 10.5, 30.0], "elements": "O O O O Si O O Si O O O Si O O Si O O Si O O O O O O O O O O Si O Si O Si O O Si O Si O O O O Si O Si O O Si O O Si Si Si O O Si O O O O O Si Si O Si Si O Si Si Si O O O O O O O O O O O Hf Hf O Hf Hf O O O O O O O O O O O O O Hf O Hf O Hf O O O Hf O O O O Hf O O O O O Hf O Hf O Hf Hf Hf Hf Hf Hf Hf Hf O O O Hf Hf O O Hf O O O Hf O Hf O Gd Ba O O Ba O Ba Ba O O O Ba O O Ba Gd", "tags": "10111101010011110011001101001001100010001001010101010111000000010100100111211111222121211122212122222212121112221111221211211111212212222222111211111111111111111", "positions_angstrom": [[1.171, 1.943, 10.09], [8.316, 8.392, 5.639], [4.658, 3.832, 11.863], [1.073, 0.293, 12.215], [1.164, 1.867, 11.706], [8.758, 4.51, 12.618], [6.318, 6.711, 5.46], [4.13, 2.305, 11.799], [1.421, 1.264, 5.714], [6.725, 0.387, 10.322], [6.534, 1.057, 6.139], [5.37, 5.598, 6.152], [4.642, 9.3, 10.554], [4.476, 5.02, 9.632], [8.978, 7.534, 11.05], [10.468, 2.724, 12.324], [9.181, 1.003, 5.78], [1.27, 0.757, 9.011], [7.504, 10.332, 12.886], [9.36, 0.203, 10.908], [0.269, 9.429, 5.915], [5.67, 9.144, 5.947], [8.194, 7.105, 12.39], [3.281, 7.368, 9.43], [2.613, 5.385, 7.755], [6.684, 5.282, 11.357], [7.86, 4.992, 8.316], [8.038, 2.604, 7.497], [5.092, 5.212, 11.116], [3.978, 0.631, 5.915], [2.709, 4.539, 6.371], [9.37, 6.232, 10.192], [3.737, 7.965, 10.9], [3.137, 3.019, 6.668], [5.168, 0.045, 8.212], [8.206, 8.943, 8.539], [1.125, 9.858, 9.82], [0.126, 0.5, 6.298], [1.202, 4.577, 5.779], [2.591, 0.856, 8.084], [4.688, 1.402, 12.982], [9.595, 8.329, 7.961], [6.825, 8.054, 6.222], [4.498, 6.659, 11.606], [2.78, 1.459, 6.583], [4.319, 1.472, 10.386], [8.992, 4.563, 5.977], [7.545, 5.624, 12.744], [10.44, 6.802, 5.986], [7.929, 2.175, 11.71], [10.389, 5.257, 6.459], [0.209, 9.83, 11.171], [3.793, 6.082, 8.596], [10.319, 8.321, 11.573], [9.376, 3.665, 10.107], [7.838, 0.513, 11.522], [3.939, 5.173, 5.483], [8.042, 10.459, 7.974], [7.034, 8.044, 7.85], [0.086, 0.824, 7.91], [4.993, 6.322, 7.553], [9.786, 8.22, 6.345], [7.77, 4.099, 6.967], [8.136, 8.555, 10.106], [9.235, 4.966, 9.186], [5.202, 0.17, 9.846], [6.305, 4.276, 6.308], [5.329, 0.082, 6.589], [9.093, 3.277, 11.646], [7.97, 1.132, 6.862], [10.423, 5.112, 8.094], [2.669, 8.398, 11.997], [-0.0, 5.815, 15.378], [8.634, 4.126, 20.386], [4.761, 7.542, 24.044], [1.723, 6.21, 17.902], [4.034, 5.382, 18.458], [0.339, 2.164, 17.501], [7.784, 9.787, 17.864], [0.923, 7.126, 20.205], [7.524, 2.291, 22.282], [0.804, 9.288, 23.67], [3.39, 0.539, 22.571], [5.916, 1.029, 19.446], [8.638, 4.041, 22.571], [-0.609, 5.815, 19.938], [4.802, 5.786, 22.088], [0.859, 4.403, 19.703], [3.185, 4.921, 15.217], [6.29, 8.623, 19.711], [7.203, 7.537, 24.096], [1.952, 0.538, 24.095], [2.275, 5.789, 22.283], [3.581, 0.484, 20.509], [-0.489, 7.541, 24.042], [4.768, 7.518, 16.704], [4.761, 4.038, 24.046], [-0.446, 9.287, 22.085], [1.952, 4.038, 24.098], [0.803, 5.788, 23.67], [7.203, 0.538, 24.095], [6.056, 9.288, 23.672], [7.98, 2.211, 18.104], [0.804, 2.286, 23.671], [8.601, 7.368, 20.466], [-0.448, 5.789, 22.084], [8.422, 0.559, 20.483], [1.268, 9.176, 19.908], [3.529, 7.654, 20.36], [2.275, 2.29, 22.282], [7.526, 9.288, 22.281], [7.523, 5.79, 22.28], [3.59, 9.166, 16.396], [-0.694, 8.679, 15.887], [9.415, 6.113, 17.998], [2.176, 7.659, 15.866], [7.202, 4.04, 24.098], [4.802, 2.28, 22.088], [4.52, 9.451, 19.593], [-0.449, 2.28, 22.086], [2.541, 5.79, 19.745], [5.982, 3.528, 19.86], [6.054, 2.287, 23.672], [8.181, 9.226, 19.708], [1.107, 2.377, 19.281], [3.406, 6.123, 16.734], [7.569, 2.383, 19.988], [0.227, 7.146, 16.731], [3.389, 4.04, 22.575], [4.385, 2.366, 19.987], [1.952, 7.538, 24.096], [4.803, 9.286, 22.088], [4.692, 9.245, 14.669], [8.64, 0.54, 22.569], [6.055, 5.788, 23.673], [2.275, 9.289, 22.281], [-0.488, 4.04, 24.04], [3.39, 7.54, 22.572], [4.762, 0.54, 24.044], [-0.489, 0.539, 24.042], [3.335, 4.045, 20.56], [6.506, 0.913, 17.376], [2.46, 10.545, 15.33], [8.64, 7.539, 22.569], [2.542, 2.486, 12.205], [3.319, 10.14, 13.411], [1.763, 6.218, 13.624], [2.925, 2.328, 18.598], [4.907, 10.093, 17.622], [7.179, 8.486, 14.93], [2.633, 9.213, 18.441], [6.165, 6.044, 19.811], [6.71, 2.353, 14.219], [6.887, 5.593, 14.156], [-0.357, 9.082, 18.766], [7.878, 0.807, 15.804], [2.939, 2.495, 16.089], [5.436, 2.158, 16.33], [0.874, 0.614, 20.043], [9.139, 3.996, 16.589], [-0.84, 10.558, 16.965]]}, "run_times": ["melt and quench of 2 cells with the learned potential PET-MAD, 64 runs (161 atoms): 1,948 to 7,378 s each on 4 vCPUs (AMD EPYC, Intel Xeon).", "r²SCAN relaxation in VASP, 126 runs (161 atoms): 1,208 to 7,001 s each on 16 vCPUs (AMD EPYC, Intel Xeon).", "HSE06 single point in VASP, 4 runs (161 atoms): 1,937 to 2,268 s each on 16 vCPUs (AMD EPYC)."]}